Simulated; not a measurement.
{"film": "hydrogenated amorphous silicon nitride (SiN:H) with 20% H", "gas": "H₂", "method": "Plane-wave PAW DFT in VASP 6.6.1, at Γ, in fixed periodic cells with one neutral molecule or atom of the gas. The learned potential PET-MAD-S 1.6, with D3, proposed the sites and paths, and chose the optimiser's steps. Any structure here was then relaxed on r²SCAN+rVV10's own forces, with a cutoff of 400 eV and VASP's standard PAW datasets for most non-metals. Those settings also gave the vibrations, and leave multiple bonds such as N₂'s about 1% too long. Energies are single points at those structures, with more accurate datasets and a cutoff of 600 eV, in r²SCAN+rVV10, rev-vdW-DF2, PBE0-D3(BJ) and r²SCAN. The last lacks long-range dispersion, and any of them may prefer another site or path than the first's. Spin is assumed to be absent. Energies have no zero-point or thermal term, unless they say so.", "cells": "The film is modelled by 5 periodic cells, with no surface, which were chosen from 12 for a low energy and a wide gap. Each was built from chosen groups, with no dangling bond, by Wooten, Winer and Weaire's bond switching on our own rough springs, at a chosen 2.5 g/cm³, so its chemistry is assumed, and a deposited film has more defects. The learned potential PET-MAD-S 1.6 then relaxed each, with or without a brief anneal, and kept whichever of 40 or more local disturbances lowered it, and r²SCAN+rVV10 relaxed it to zero stress. Relaxing them left one twofold N, in the fourth. This case tried 5 of them, with their atoms relaxed again in VASP.", "check_against_measurements": "This case has no verdict of its own. r²SCAN+rVV10's medians, with zero-point energy, were compared with measurements by marks that were set beforehand. For He, Ne, H₂, O₂, Ar and N₂ in plain, melt-quenched amorphous SiO₂ they're 0.07 eV from silica glass's heats of solution on average, and five bind too strongly. That passes the mark of 0.1 eV, but is 64% of their mean size, so it shows little more than that they're small. SiO₂ of ordinary density that was built by bond switching does the same.", "known_errors": "These are in r²SCAN+rVV10, with percentages of the values' mean size. A case's cells scatter by 0.12 eV (33%) on average, as a standard deviation, so a median of five is itself rough. In cells of 22 films, nearly all of light elements, eight k-points, relaxing at the final settings, or single points in a second code (our DFT code) each moved the value by at most 0.006 eV (under 2%) on average, as did eight copies of the cell with one molecule, in the learned potential. A harder search from another seed found a site more than 0.05 eV lower in 1 of 30 cells, by 0.38 eV (57% of that one).", "film_alone": {"atoms_in_a_cell": {"Si": 44, "N": 62, "H": 26}, "density_g_per_cm3": 2.52, "median_gap_at_Γ_eV": {"r²SCAN+rVV10": 4.0, "rev-vdW-DF2": 3.49, "PBE0-D3(BJ)": 5.73, "r²SCAN": 4.16}}, "definitions": "A cell's energy of solution is that of moving one molecule or atom from the vacuum to the lowest site found in that cell, and is negative where it binds. The gas has to stay whole, with no new covalent bond, though it may bind to a metal's ion, and H₂O, NH₃, HF and H₂ to any cation. The potential relaxed it from dozens of starts in each cell, and r²SCAN+rVV10 from the lowest few of those. A real film also has rare sites that cells so small lack, which could hold the first of a gas more tightly. The gas's vibrations are harmonic, with the film held. One whose force constant is negative or under 0.05 eV/Å² is listed as soft, and is raised to that wherever it's used. The film's strain energy is that of its atoms as they stand, with the gas taken away, minus the relaxed film's. Two of the film's atoms count as bonded up to 0.33 Å beyond their covalent radii's sum, but not a metal to a metal, Si or Ge, nor two cations that only share an edge. A bond is listed as broken or made only if their distance also changes by more than 0.5 Å.", "cells_with_a_value": 5, "free_gas_in_r²SCAN+rVV10": {"bonds_Å": [0.742], "wavenumbers_per_cm": [4400]}, "median_energy_of_solution_eV": {"r²SCAN+rVV10": -0.07, "rev-vdW-DF2": -0.06, "PBE0-D3(BJ)": -0.12, "r²SCAN": 0.04}, "methods_with_dispersion_agree": {"on_the_sign": true, "spread_eV": 0.06, "as_a_percent_of_r²SCAN+rVV10's": 86}, "r²SCAN+rVV10's_median_with_the_gas's_zero-point_energy_eV": 0.02, "by_cell": {"cell 1": {"energy_above_the_free_gas_eV": {"r²SCAN+rVV10": -0.07, "rev-vdW-DF2": -0.06, "PBE0-D3(BJ)": -0.12, "r²SCAN": 0.04}, "r²SCAN+rVV10": {"zero-point_energy_above_the_free_gas's_eV": 0.1, "gas's_wavenumbers_per_cm": [210, 220, 320, 460, 480, 4300], "gas's_bonds_Å": [0.749], "nearest_contacts_Å": "H···H 2.12, H···H 2.28, H···H 2.32, H···N 2.45, H···H 2.58, H···N 2.60", "gas's_Bader_charge": -0.02, "from_its_centre_to_the_untouched_film's_nearest_atom_Å": 2.17, "film's_largest_move_Å": "H 0.04", "film's_strain_energy_eV": 0.01, "film's_bonds_changed": "none", "gas's_atoms_from_its_centre_Å": "H 0.32 -0.09 0.17; H -0.32 0.09 -0.17", "film's_atoms_within_4_Å_of_that_centre": "H 0.68 0.38 -2.02; H -0.42 2.26 0.53; H 1.77 0.44 1.90; H -0.46 -2.31 1.24; N 0.43 -2.60 0.85; N -1.99 1.19 -1.59; H -2.22 -1.55 1.04; N 0.73 1.14 -2.70; N -1.33 2.72 0.64; H 2.58 1.47 -0.95; H -2.94 0.47 1.36; Si -0.78 1.97 -2.57; N 3.23 -0.93 0.17; Si -2.63 2.09 -0.25; Si 2.88 -0.53 1.84; Si 0.48 -3.36 -0.68; N -0.92 -2.92 -1.67; H 2.69 2.12 0.78; Si 3.49 0.32 -1.02; N 1.91 -2.74 -1.51; N -3.52 0.99 0.71; N 3.01 -0.39 -2.55"}}, "cell 2": {"energy_above_the_free_gas_eV": {"r²SCAN+rVV10": -0.05, "rev-vdW-DF2": -0.01, "PBE0-D3(BJ)": -0.1, "r²SCAN": 0.06}, "r²SCAN+rVV10": {"zero-point_energy_above_the_free_gas's_eV": 0.12, "gas's_wavenumbers_per_cm": [200, 310, 450, 480, 550, 4280], "gas's_bonds_Å": [0.75], "nearest_contacts_Å": "H···H 2.01, H···H 2.24, H···H 2.24, H···H 2.43, H···H 2.44, H···N 2.50", "gas's_Bader_charge": -0.02, "from_its_centre_to_the_untouched_film's_nearest_atom_Å": 2.02, "film's_largest_move_Å": "H 0.14", "film's_strain_energy_eV": 0.01, "film's_bonds_changed": "none", "gas's_atoms_from_its_centre_Å": "H 0.27 0.04 0.26; H -0.27 -0.04 -0.26", "film's_atoms_within_4_Å_of_that_centre": "H -0.46 1.96 -0.17; H 1.35 -0.12 -1.80; H -1.44 0.15 1.99; H 2.21 -1.04 0.59; H 0.24 -2.11 1.39; H -1.81 -2.14 0.21; N -2.07 0.76 -1.80; N -0.50 2.69 -0.87; N 2.33 -0.74 1.57; N 1.19 -0.48 -2.75; N -2.03 -0.62 2.27; Si 1.18 -1.66 2.44; H 2.27 2.28 -0.74; N -2.81 1.68 0.80; Si -2.86 -1.47 1.00; H -2.31 0.10 -2.54; H 0.73 2.21 2.53; Si -1.37 2.23 -2.27; Si -3.32 0.96 -0.65; H 0.67 -3.34 -0.93; H -3.17 1.18 1.62; N 0.30 -0.79 3.68; Si 0.86 -2.23 -2.97; N -3.84 -0.64 -0.28; H -0.62 -2.33 -3.14"}}, "cell 3": {"energy_above_the_free_gas_eV": {"r²SCAN+rVV10": 0.01, "rev-vdW-DF2": 0.04, "PBE0-D3(BJ)": -0.05, "r²SCAN": 0.12}, "r²SCAN+rVV10": {"zero-point_energy_above_the_free_gas's_eV": 0.1, "gas's_wavenumbers_per_cm": [210, 320, 340, 410, 470, 4320], "gas's_bonds_Å": [0.747], "nearest_contacts_Å": "H···H 2.15, H···H 2.18, H···H 2.25, H···H 2.28, H···H 2.39, H···H 2.47", "gas's_Bader_charge": -0.02, "from_its_centre_to_the_untouched_film's_nearest_atom_Å": 2.2, "film's_largest_move_Å": "H 0.11", "film's_strain_energy_eV": 0.02, "film's_bonds_changed": "none", "gas's_atoms_from_its_centre_Å": "H 0.24 0.28 0.06; H -0.24 -0.28 -0.06", "film's_atoms_within_4_Å_of_that_centre": "H 0.80 -1.92 -0.97; H -1.74 -0.03 1.51; H 0.53 0.98 -2.05; H -0.21 0.87 2.21; H -1.57 1.78 -0.33; H 2.53 -0.04 0.92; N 0.88 1.92 -1.84; N 2.38 0.84 1.42; H -2.70 -0.04 -1.55; N -1.81 2.27 -1.20; N 0.34 1.27 2.98; Si -2.64 -1.19 1.60; N -0.20 -2.15 2.69; N -2.03 -2.68 0.90; H 0.78 -1.96 2.91; Si 1.44 -3.24 -0.82; Si -0.42 3.12 -1.87; Si 1.91 0.64 3.06; N -3.09 -0.94 -1.81; H 0.46 3.34 1.59; H -0.87 -1.90 -3.17; Si -0.59 -3.44 1.59; Si 2.68 2.02 -2.01"}}, "cell 4": {"energy_above_the_free_gas_eV": {"r²SCAN+rVV10": -0.16, "rev-vdW-DF2": -0.18, "PBE0-D3(BJ)": -0.19, "r²SCAN": -0.07}, "r²SCAN+rVV10": {"zero-point_energy_above_the_free_gas's_eV": 0.06, "gas's_wavenumbers_per_cm": ["soft", "soft", 170, 260, 380, 4300], "gas's_bonds_Å": [0.749], "nearest_contacts_Å": "H···H 2.38, H···H 2.44, H···N 2.89, H···H 3.05, H···H 3.22, H···N 3.34", "gas's_Bader_charge": -0.01, "from_its_centre_to_the_untouched_film's_nearest_atom_Å": 2.37, "film's_largest_move_Å": "H 0.03", "film's_strain_energy_eV": 0.0, "film's_bonds_changed": "none", "gas's_atoms_from_its_centre_Å": "H -0.30 0.20 -0.11; H 0.30 -0.20 0.11", "film's_atoms_within_4_Å_of_that_centre": "H 1.35 1.69 -0.96; H 1.12 1.86 1.13; H -0.14 1.58 2.61; N -2.42 1.18 -1.80; N 1.73 2.58 -1.28; H -1.93 -1.34 -2.42; N 1.63 2.70 1.37; H -2.26 -0.07 2.73; H 2.63 -1.21 -2.10; H -2.07 -2.96 -0.03; Si -2.06 0.00 -3.00; N -3.02 -0.03 2.05; N -2.41 -2.81 0.92; H 0.03 -3.61 1.37; H 3.78 -0.75 0.40; Si -3.50 -1.49 1.24"}}, "cell 5": {"energy_above_the_free_gas_eV": {"r²SCAN+rVV10": -0.16, "rev-vdW-DF2": -0.17, "PBE0-D3(BJ)": -0.19, "r²SCAN": -0.07}, "r²SCAN+rVV10": {"zero-point_energy_above_the_free_gas's_eV": 0.06, "gas's_wavenumbers_per_cm": ["soft", 120, 200, 240, 410, 4310], "gas's_bonds_Å": [0.749], "nearest_contacts_Å": "H···H 2.25, H···H 2.84, H···N 3.04, H···H 3.06, H···N 3.10, H···N 3.14", "gas's_Bader_charge": 0.0, "from_its_centre_to_the_untouched_film's_nearest_atom_Å": 2.26, "film's_largest_move_Å": "H 0.03", "film's_strain_energy_eV": 0.0, "film's_bonds_changed": "none", "gas's_atoms_from_its_centre_Å": "H -0.28 0.10 0.22; H 0.28 -0.10 -0.22", "film's_atoms_within_4_Å_of_that_centre": "H -0.72 -2.11 -0.28; H -2.30 1.56 -1.13; H 1.21 -2.29 1.70; N -0.56 -3.12 -0.20; H -1.82 -1.31 -2.37; N 1.63 -2.79 -0.98; N -2.31 0.39 2.47; Si 1.03 -3.24 0.60; H -0.61 1.76 -2.98; N 2.80 -0.37 -2.30; H 2.14 -0.21 -3.06; Si -1.89 -1.17 3.02; N -2.32 -2.42 1.90; N -0.31 -1.34 3.68"}}}, "run_times": ["r²SCAN+rVV10 relaxation and vibrations of the free gas, in VASP (2 atoms): 198 s on 16 vCPUs (AMD EPYC).", "single points in r²SCAN+rVV10, then rev-vdW-DF2, then r²SCAN, then PBE0-D3(BJ), in VASP, 16 runs (2 to 134 atoms): 162 to 2,034 s each on 16 vCPUs (AMD EPYC, Intel Xeon).", "r²SCAN+rVV10 relaxation of the film alone, in VASP, 6 runs (132 atoms): 137 to 334 s each on 16 vCPUs (AMD EPYC, Intel Xeon).", "the search for sites and paths with the learned potential PET-MAD-S 1.6, 5 runs (134 atoms): 3,020 to 4,289 s each on 16 vCPUs (AMD EPYC, Intel Xeon).", "r²SCAN+rVV10 relaxation of the gas at a site, in VASP, 20 runs (134 atoms): 138 to 625 s each on 16 vCPUs (AMD EPYC, Intel Xeon).", "r²SCAN+rVV10 search for the saddle at a top, in VASP, 12 runs (134 atoms): 288 to 1,250 s each on 16 vCPUs (AMD EPYC, Intel Xeon).", "r²SCAN+rVV10 relaxations from both sides of the highest top, in VASP, 5 runs (134 atoms): 895 to 1,809 s each on 16 vCPUs (AMD EPYC).", "single points in r²SCAN+rVV10, in VASP, 10 runs (132 atoms): 191 to 412 s each on 16 vCPUs (AMD EPYC, Intel Xeon).", "r²SCAN+rVV10 vibrations of the gas in the held film, in VASP, 10 runs (134 atoms): 505 to 860 s each on 16 vCPUs (AMD EPYC, Intel Xeon)."]}